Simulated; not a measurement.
{"formula": "Na2GaCrF8", "space_group": "Cmmm", "property": "electric field gradients and quadrupole couplings", "method": {"name": "r²SCAN+U (U = 1 eV on Cr)", "program": "dft", "known_error": "In our tests on 74 crystals, none a known magnet or with a U, 83 quadrupole couplings lay typically 10% from the measured ones, but small ones can be far off, and in four salts with nearly degenerate d orbitals Fe's Mössbauer splittings were mostly 1.6 to 3 times too large."}, "notes": ["The gradients are for atoms at rest. Vzz is the tensor's principal value of largest size. A coupling is the size of eQVzz/h, for the isotope's tabulated quadrupole moment Q (Stone, IAEA, INDC(NDS)-0833, 2021). A site's number counts its element's sites in the structure's order.", "The gradients are those of the magnetic state, whose order, uneven filling of the orbitals or slight distortion can give a site a gradient or an asymmetry that the structure's symmetry forbids. Where it makes a site's atoms differ, the largest is given. An NQR line leaves out the hyperfine field of that order, which would split it.", "The remaining notes are on the crystal's structure and ground state.", "In our tests on five chlorides and bromides, the gap in r²SCAN with a U was up to 1.5 eV too narrow. We have tested no fluoride, whose gap may be several eV too narrow.", "r²SCAN+U can choose the wrong magnetic order, or give one to a crystal that really has none."], "caution": "The crystal's structure or ground state is in some doubt; see the notes after the results.", "values": {"sites": {"Na": {"Vzz_1e21_V_per_m2": -1.03, "asymmetry": 0.69, "isotope": "23Na", "quadrupole_coupling_size_MHz": 2.59, "highest_NQR_line_MHz": 1.39}, "Ga": {"Vzz_1e21_V_per_m2": -10.2, "asymmetry": 0.64, "Vzz_axis": "along a (towards a neighbouring F)", "isotope": "69Ga", "quadrupole_coupling_size_MHz": 42.0, "highest_NQR_line_MHz": 22.4}, "Cr": {"Vzz_1e21_V_per_m2": -8.05, "asymmetry": 0.33, "isotope": "53Cr", "quadrupole_coupling_size_MHz": 29.2, "highest_NQR_line_MHz": 14.9}, "F1": {"Vzz_1e21_V_per_m2": 11.8, "asymmetry": 0.03}, "F2": {"Vzz_1e21_V_per_m2": 9.24, "asymmetry": 0.01}, "F3": {"Vzz_1e21_V_per_m2": -9.58, "asymmetry": 0.78}}}, "structure": {"cell": {"a": 6.852, "b": 7.132, "c": 6.123}, "sites": [["Na", "4k", 0, 0, 0.2495], ["Ga", "2b", 0.5, 0, 0], ["Cr", "2c", 0.5, 0, 0.5], ["F", "4g", 0.2348, 0, 0], ["F", "4h", 0.2279, 0, 0.5], ["F", "8n", 0, 0.3267, 0.2503]], "relaxed_in": "r²SCAN+U (U = 1 eV on Cr)", "starting_structure": "a calculated one from the Alexandria database"}, "ground_state": {"method": "r²SCAN+U", "program": "dft", "energy_above_hull_meV_per_atom": 34, "magnetic_order": "ferromagnetic", "kind_of_order_is_decided_in_this_method": false}, "notes_on_the_results": {"notes": ["By Löwdin's projections, Ga's p orbital along the axis of Vzz holds 0.37 electrons, and the two across it 0.36 each on average. These counts move charge from anions to cations, so they compare only between sites with like neighbours, and to about 0.03 electron. In our tests an imbalance of under 0.2 electron followed the gradient poorly.", "The remaining notes are on the crystal's structure and ground state.", "The magnetic order is undecided, since the lowest states are too close to rank with confidence.", "The gap depends on the order: in r²SCAN+U and on the same k-points, another state, with opposed spins and no net moment, has a gap that is 0.11 eV wider."]}, "run_times": {"this_property": ["r²SCAN+U single point with electric field gradients (12 atoms, 256 k-points, spin-polarised): 47 s on 4 vCPUs (Intel Xeon).", "r²SCAN+U single point (12 atoms, 256 k-points, spin-polarised): 57 s on 4 vCPUs (Intel Xeon).", "Together these used 6.9 vCPU-minutes."]}}